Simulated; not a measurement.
{"formula": "LaRhGa2Si", "space_group": "Imm2", "property": "orbital make-up of the electronic states", "method": {"name": "r²SCAN, with Löwdin's projections of the states", "program": "our DFT code", "known_error": "In our tests on 61 crystals, our DFT code and VASP agreed within 0.05 eV on a centre and 1 point on a share nine times in ten, but another choice of orbitals often changes a share by 10 to 60% of itself, and typically moves a centre by 0.1 eV, or by 0.3 for an early metal's d and 0.7 for a metal's p."}, "notes": ["Our DFT code projects the states on free atoms' orbitals, made orthogonal by Löwdin's method, and our own script averages over energy, so counts and shares are approximate.", "A shell's centre is the mean energy of the middle 80% of its filled states, over all its element's atoms, and its marks are the means around their 10% and 90% points. Its count includes its share of the bonds, so a formally empty shell has one too.", "Energies are from the Fermi level, and states are counted down to −12 eV, or −17 for La 5d, Ga 4s, Ga 4p and Si 3p. A shell may have gaps between its marks, so its centre is a mean and needn't be a level. Weight in a distant band can pull a mark far out, and the centre too.", "Densities of states are of both spins, and are converged to about 5%, except beside narrow peaks and in dips. Those at the Fermi level are averaged over about 0.1 eV, so beside a steep edge they take in its tail.", "The rest of the states lies in shells that aren't named, such as most elements' outer s, or in no orbital, as between the atoms. Most metals' empty p shells aren't projected on, so their neighbours' counts and shares take in part of that weight.", "The d shell of La is wide enough to take in part of the neighbours' states, so its weight in the filled states and at the Fermi level can be too high.", "The f shell of La is empty in the free atom, so its count is mixed in from other states, and its weight in the filled states and at the Fermi level depends much on the projection."], "values": {"filled_shells": {"La 5d": {"electrons_per_atom": 2.2, "centre_eV": -2.46, "lower_mark_eV": -7.7, "upper_mark_eV": -0.3}, "La 4f": {"electrons_per_atom": 0.2, "centre_eV": -1.81, "lower_mark_eV": -5.2, "upper_mark_eV": -0.2}, "Rh 4d": {"electrons_per_atom": 8.4, "centre_eV": -2.36, "lower_mark_eV": -4.2, "upper_mark_eV": -0.7}, "Ga 4s": {"electrons_per_atom": 1.0, "centre_eV": -7.24, "lower_mark_eV": -9.9, "upper_mark_eV": -2.7}, "Ga 4p": {"electrons_per_atom": 2.2, "centre_eV": -3.57, "lower_mark_eV": -8.7, "upper_mark_eV": -0.7}, "Si 3p": {"electrons_per_atom": 2.8, "centre_eV": -3.46, "lower_mark_eV": -7.2, "upper_mark_eV": -0.7}}, "states_at_the_fermi_level_per_eV_per_atom": 0.43, "mean_states_per_eV_per_atom_in_ranges_from_the_fermi_level": {"−1.5 to 0 eV": 0.69, "−0.3 to 0 eV": 0.55, "0 to 0.3 eV": 0.35, "0 to 1.5 eV": 0.3}, "shares_at_the_fermi_level_percent": {"La 5d": 29, "Rh 4d": 27, "Ga 4p": 20, "Si 3p": 11, "La 4f": 3, "Ga 4s": 3, "the rest": 7}, "states_at_the_fermi_level_per_eV_per_atom_of_its_element": {"La 5d": 0.63, "La 4f": 0.071, "Rh 4d": 0.58, "Ga 4s": 0.028, "Ga 4p": 0.21, "Si 3p": 0.23}}, "structure": {"cell": {"a": 4.159, "b": 4.175, "c": 10.708}, "sites": [["La", "2a", 0, 0, 0], ["Rh", "2b", 0, 0.5, 0.2625], ["Ga", "2a", 0, 0, 0.6186], ["Ga", "2b", 0, 0.5, 0.7507], ["Si", "2a", 0, 0, 0.3805]], "relaxed_in": "r²SCAN", "starting_structure": "a calculated one from the Alexandria database"}, "ground_state": {"method": "r²SCAN", "program": "our DFT code", "energy_above_hull_meV_per_atom": 98, "magnetic_order": "none"}, "notes_on_the_results": {"notes": ["Within 1.5 eV of the Fermi level the density of states, per eV and atom and averaged over about 0.1 eV, is highest (0.85) at −0.75 eV. Within 1.5 eV of the Fermi level it is lowest (0.21) at +1.25 eV."]}, "run_times": {"this_property": ["Our DFT code, r²SCAN single point with density of states (5 atoms, 9×9×9 k-mesh, 17×17×17 k-mesh for the density of states): 43 s on 16 vCPUs (Intel Xeon)."]}}